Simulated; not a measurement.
{"formula": "Cu2HgSiTeS3", "space_group": "Cm", "property": "Bader charges", "method": {"name": "r²SCAN, with Bader's analysis of the density", "program": "our DFT code", "known_error": "In our tests on over 100 crystals, our DFT code's and VASP's mean charges of an element differed by 0.01 e in the median, and by about 0.3 e at most, in perchlorates, where our DFT code's match a calculation with all the electrons."}, "notes": ["A Bader charge is not an oxidation state: in a salt it's usually smaller, and in an alloy it also counts how the atoms share the space.", "Our own script averages the atoms' charges, and gives any maximum of the density on a bond between two like atoms of a non-metal or metalloid to those atoms.", "The values leave out spin–orbit coupling.", "The remaining notes are on the crystal's structure and ground state.", "The ground state's two gaps alone don't show whether spin–orbit coupling has inverted the bands.", "r²SCAN puts Cu's and Ag's filled d levels too high, so such a compound's gap is typically 0.6 to 1.1 eV too narrow, and can close."], "values": {"mean_charges_e": {"Cu": 0.48, "Hg": 0.46, "Si": 2.21, "Te": -0.36, "S": -1.09}, "mean_basin_volumes_Å3": {"Cu": 14.6, "Hg": 24.9, "Si": 8.4, "Te": 32.7, "S": 25.0}}, "structure": {"cell": {"a": 8.026, "b": 7.975, "c": 6.559, "beta": 125.86}, "sites": [["Cu", "4b", 0, 0.2242, 0], ["Hg", "2a", 0.4974, 0, 0.4831], ["Si", "2a", 0.9566, 0, 0.454], ["Te", "2a", 0.341, 0, 0.7563], ["S", "2a", 0.8876, 0, 0.7272], ["S", "4b", 0.348, 0.2834, 0.2122]], "relaxed_in": "r²SCAN", "starting_structure": "a calculated one from the Open Quantum Materials Database"}, "ground_state": {"method": "r²SCAN", "program": "our DFT code", "energy_above_hull_meV_per_atom": 91, "magnetic_order": "none"}, "run_times": {"this_property": ["Our DFT code, r²SCAN single point with Bader charges (8 atoms, 245 k-points): 25 s on 4 vCPUs (AMD EPYC)."]}}